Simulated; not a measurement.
{"material": "amorphous SiO₂/largely crystalline HfO₂ with an oxide layer of 50% C and 50% Gd", "family": "dipole layers between amorphous silica and largely crystalline hafnia", "design": {"dopant": "Gd", "codopant": "C", "share": 50}, "added_cations_1e14_per_cm2": {"C": 3.63, "Gd": 3.63}, "method": "Learned potentials made this structure. NEP89 quenched the two films, and PET-MAD relaxed them, and then, with every mass set to 25 u, melted the middle of the stack at 5000 K, held it at 3200 K for 4.5 ps, cooled it to 1400 K in 9 ps and then to 100 K, and relaxed it. r²SCAN in VASP at 420 eV (PAW, Γ point, dipole correction) then relaxed it for up to 12 steps, towards 0.12 eV/Å. Atoms tagged 0 stayed where the potentials put them, and those tagged 2 moved as one body. A threshold shift is the vacuum step of a blank, which is the same stack with a layer of HfO₂, less this stack's. The learned potential is poor for open 4f shells, so it melted Y in place of Gd, and only the DFT relaxation tells the two apart. There Gd is trivalent, with its 4f electrons held in the core, so their levels are left out of the gap. In trials with C alone, no chain of bonds joined the silica to the hafnia in 12 of 16 cells. The shift of such a cell is that of two separate faces with the oxide between them, and not of a bonded gate stack. About half of the carbon was free CO₂. Our DFT code has no PAW file of Eu, Gd or Yb with 4f in the core, so VASP calculated these cells. The undoped ones are our DFT code's.", "check_against_measurements": "This method missed its check: for six elements, differences between mean shifts were 0.32 V off, where 0.25 was allowed and predicting no change gives 0.44. That supports a large change's direction, and not its size. The other quantities are unchecked. No measured shift was compared for C. Measured with Gd alone, in other stacks: about −0.35 V from a cap of unknown dose, though +0.11 V without the gate's silicon overlayer (Caraveo-Frescas et al., Applied Physics Letters, 2012).", "limits": "There is no silicon channel, gate metal or fixed charge, and the layer was put at the interface by hand. The potentials have no explicit long-range electrostatics. PET-MAD's energies favour large dipoles more than r²SCAN's do, so it probably exaggerates differences between layers. The slab's free faces can set its gap. The melt's height is fixed by an assumed volume for each oxide, which the added thickness mostly repeats.", "note": "This is one small glass. Its step scatters from glass to glass by 0.6 to 1.2 V, depending on the layer, so only the mean of many is a prediction. A state's shares are of its weight inside VASP's PAW spheres, and another division would give other shares.", "zero_of_the_shifts": "The blank only adds HfO₂ to HfO₂, which should shift nothing, yet its vacuum step lies 0.26 ± 0.05 V from that of the stack with no layer, for an unknown cause. So the zero of these shifts is unsure by about that much, and those from the blank were mostly more negative than the measured ones.", "threshold_shift_of_all_cells_V": {"mean": -0.53, "standard_error": 0.09, "cells": 125, "mean_from_the_stack_with_no_layer": -0.276}, "r2SCAN": {"vacuum_step_hafnia_less_silica_eV": -0.129, "slab_gap_eV": 3.468, "highest_filled_state_shares": {"Si": 0.0, "O": 0.93, "Hf": 0.05, "Gd": 0.02, "C": 0.0}, "lowest_empty_state_shares": {"Si": 0.15, "O": 0.42, "Hf": 0.0, "Gd": 0.03, "C": 0.4}, "threshold_shift_V": -1.666, "largest_force_left_eV_per_angstrom": 0.328, "dopants": {"C": {"effective_coordination_number": 2.66, "oxygen_bond_angstrom": 1.256, "share_of_its_oxygens_on_Si": 0.36, "share_of_its_oxygens_on_Hf": 0.18}, "Gd": {"effective_coordination_number": 5.75, "oxygen_bond_angstrom": 2.301, "share_of_its_oxygens_on_Si": 0.1, "share_of_its_oxygens_on_Hf": 0.76}}, "Si_O_Si_bridges": 44, "oxygens_on_one_Si": 8, "O_O_bonds": 0}, "structure_from_the_learned_potentials": {"cell_angstrom": [10.5, 10.5, 30.0], "elements": "Si O O Si O O Si O O O O O O O O O O O Si Si O Si O O O O Si Si O O Si O O Si Si O Si O Si Si O O O O Si Si O O O O O O O Si Si O O O Si Si Si O O Si O O O Si O O O Si O O O O Hf O O O O Hf O O O O Hf O O O O O O Hf O Hf O O Hf O O O O Hf Hf Hf Hf Hf O Hf Hf Hf Hf O Hf Hf Hf O Hf O O O O Hf O Hf O O O O O O O O O O Hf O O Hf O Hf O O O Gd C O O C O Gd C O Gd Gd O O O O O O O O O C", "tags": "0010011010001101100100001001101110110010011110000110110111001001011101011112112111121122221212222122122211212111212211221112211122121222112221121111111111111111111111", "positions_angstrom": [[9.808, 4.388, 6.164], [6.827, 3.411, 7.958], [7.384, 5.547, 14.533], [0.954, 9.727, 6.612], [6.502, 7.398, 5.616], [5.065, 6.839, 9.932], [3.092, 4.567, 9.398], [2.878, 5.903, 8.52], [8.315, 7.972, 9.906], [0.759, 0.532, 5.626], [5.803, 4.938, 6.168], [9.678, 7.114, 7.619], [5.906, 5.982, 12.331], [4.207, 0.668, 11.581], [9.866, 4.404, 7.779], [2.891, 8.147, 9.584], [5.196, 1.712, 16.545], [4.779, 7.23, 7.453], [6.358, 0.833, 6.6], [7.916, 0.184, 13.067], [8.28, 4.0, 5.77], [10.03, 7.358, 6.056], [0.396, 3.266, 5.671], [7.738, 0.859, 7.498], [6.246, 4.489, 10.29], [0.888, 8.255, 5.93], [6.811, 3.658, 6.361], [8.008, 9.501, 10.429], [1.974, 9.751, 11.292], [4.859, 0.7, 7.316], [0.014, 4.145, 9.283], [2.648, 7.274, 12.198], [6.678, 1.011, 12.414], [3.263, 0.778, 7.75], [5.823, 3.353, 9.228], [1.622, 3.944, 9.305], [3.914, 7.117, 8.796], [10.159, 9.804, 7.634], [5.773, 0.758, 11.08], [6.037, 6.415, 6.811], [4.265, 3.652, 8.777], [0.515, 5.844, 12.742], [5.915, 1.93, 9.984], [10.31, 2.699, 10.24], [5.229, 5.58, 10.941], [0.844, 1.93, 6.476], [7.196, 6.24, 7.969], [6.655, 10.052, 5.618], [10.175, 5.834, 5.49], [3.707, 4.905, 10.885], [1.945, 6.911, 14.783], [2.39, 1.992, 7.039], [0.425, 7.63, 10.889], [2.749, 0.585, 10.854], [7.415, 8.677, 6.013], [8.455, 9.603, 11.985], [9.961, 5.316, 10.244], [3.108, 0.848, 9.327], [9.21, 0.554, 8.145], [8.287, 7.394, 8.388], [2.032, 6.19, 13.322], [6.299, 2.237, 5.755], [8.869, 8.301, 5.368], [1.989, 8.14, 10.981], [10.222, 1.77, 7.676], [8.579, 6.444, 12.182], [6.413, 9.91, 10.389], [7.271, 6.319, 13.174], [7.6, 8.695, 7.655], [8.895, 0.156, 9.681], [2.43, 9.941, 7.28], [10.077, 6.344, 11.535], [0.315, 3.68, 19.202], [6.449, 8.131, 20.898], [9.473, 2.605, 21.012], [6.26, 9.089, 24.62], [4.057, 4.625, 19.219], [9.823, 10.471, 21.031], [2.762, 9.092, 24.622], [7.813, 1.989, 16.386], [8.105, 4.347, 17.829], [9.652, 8.025, 17.755], [1.136, 7.497, 18.06], [4.506, 6.686, 22.618], [2.476, 0.344, 21.027], [5.245, 2.771, 19.334], [4.505, 2.688, 24.194], [9.758, 6.65, 24.579], [1.008, 9.411, 22.809], [2.758, 3.837, 24.632], [3.99, 9.275, 15.888], [6.256, 1.395, 24.565], [2.467, 4.989, 18.072], [2.759, 0.026, 23.089], [1.001, 1.44, 22.609], [6.26, 0.026, 23.092], [4.504, 1.436, 22.608], [6.251, 0.551, 20.984], [9.76, 0.03, 23.095], [9.76, 9.094, 24.627], [4.586, 7.077, 16.313], [4.509, 9.409, 22.803], [8.009, 1.439, 22.613], [4.51, 7.942, 24.199], [9.218, 0.878, 15.782], [8.153, 1.05, 20.63], [1.006, 2.688, 24.199], [0.993, 2.136, 20.578], [6.253, 3.837, 24.622], [1.303, 6.127, 16.489], [7.968, 7.003, 20.462], [0.997, 9.544, 20.183], [8.011, 7.942, 24.2], [1.041, 4.266, 15.942], [6.257, 5.277, 23.098], [2.757, 5.278, 23.104], [4.485, 8.05, 20.518], [9.71, 5.57, 20.859], [1.009, 7.944, 24.204], [9.756, 1.398, 24.57], [2.9, 5.224, 20.948], [4.42, 9.776, 19.544], [9.95, 8.146, 19.883], [9.758, 5.28, 23.105], [8.012, 6.688, 22.617], [8.82, 4.051, 19.695], [7.169, 5.188, 20.448], [7.847, 2.198, 19.124], [8.009, 4.162, 22.812], [8.013, 9.411, 22.807], [0.829, 0.804, 19.087], [2.759, 6.649, 24.575], [9.428, 9.763, 16.919], [2.754, 1.395, 24.56], [1.008, 4.164, 22.817], [6.262, 6.646, 24.57], [4.315, 1.151, 20.181], [2.349, 8.134, 20.579], [4.504, 4.159, 22.807], [8.007, 2.691, 24.199], [9.756, 3.839, 24.631], [6.557, 2.89, 17.671], [0.234, 2.955, 12.419], [1.004, 6.691, 22.621], [2.798, 2.746, 19.991], [1.656, 3.092, 14.329], [7.152, 8.598, 14.641], [1.695, 1.815, 11.25], [6.928, 7.958, 13.535], [4.287, 8.182, 16.096], [2.709, 4.756, 13.508], [1.244, 6.233, 20.071], [0.549, 2.506, 11.327], [7.367, 9.892, 14.476], [7.102, 5.932, 16.696], [1.484, 2.743, 17.567], [9.854, 6.576, 16.42], [7.943, 7.183, 18.419], [9.078, 1.0, 13.748], [5.468, 4.577, 17.47], [7.154, 8.123, 15.772], [0.437, 1.748, 15.882], [4.619, 6.54, 19.329], [3.376, 1.413, 17.798], [3.177, 2.279, 15.78], [3.944, 1.773, 16.7]]}, "structure_after_r2SCAN": {"cell_angstrom": [10.5, 10.5, 30.0], "elements": "Si O O Si O O Si O O O O O O O O O O O Si Si O Si O O O O Si Si O O Si O O Si Si O Si O Si Si O O O O Si Si O O O O O O O Si Si O O O Si Si Si O O Si O O O Si O O O Si O O O O Hf O O O O Hf O O O O Hf O O O O O O Hf O Hf O O Hf O O O O Hf Hf Hf Hf Hf O Hf Hf Hf Hf O Hf Hf Hf O Hf O O O O Hf O Hf O O O O O O O O O O Hf O O Hf O Hf O O O Gd C O O C O Gd C O Gd Gd O O O O O O O O O C", "tags": "0010011010001101100100001001101110110010011110000110110111001001011101011112112111121122221212222122122211212111212211221112211122121222112221121111111111111111111111", "positions_angstrom": [[9.808, 4.388, 6.164], [6.827, 3.411, 7.958], [7.387, 5.781, 14.575], [0.954, 9.727, 6.612], [6.502, 7.398, 5.616], [5.059, 6.839, 9.926], [3.099, 4.57, 9.402], [2.878, 5.903, 8.52], [8.317, 7.98, 9.897], [0.759, 0.532, 5.626], [5.803, 4.938, 6.168], [9.678, 7.114, 7.619], [5.965, 6.055, 12.302], [4.226, 0.679, 11.549], [9.866, 4.404, 7.779], [2.897, 8.199, 9.499], [5.375, 1.874, 16.469], [4.779, 7.23, 7.453], [6.358, 0.833, 6.6], [7.998, 0.336, 12.964], [8.28, 4.0, 5.77], [10.03, 7.358, 6.056], [0.396, 3.266, 5.671], [7.738, 0.859, 7.498], [6.24, 4.481, 10.299], [0.888, 8.255, 5.93], [6.811, 3.658, 6.361], [8.018, 9.508, 10.428], [1.938, 9.813, 11.217], [4.859, 0.7, 7.316], [0.021, 4.158, 9.282], [2.714, 7.369, 12.064], [6.754, 1.138, 12.289], [3.263, 0.778, 7.75], [5.819, 3.359, 9.225], [1.629, 3.956, 9.288], [3.914, 7.117, 8.796], [10.159, 9.804, 7.634], [5.789, 0.772, 11.036], [6.037, 6.415, 6.811], [4.265, 3.652, 8.777], [0.614, 5.935, 12.691], [5.899, 1.904, 9.899], [10.342, 2.689, 10.199], [5.244, 5.596, 10.957], [0.844, 1.93, 6.476], [7.196, 6.24, 7.969], [6.655, 10.052, 5.618], [10.175, 5.834, 5.49], [3.725, 4.911, 10.876], [2.047, 7.146, 14.635], [2.39, 1.992, 7.039], [0.434, 7.67, 10.809], [2.75, 0.639, 10.851], [7.415, 8.677, 6.013], [8.519, 9.68, 11.951], [9.985, 5.33, 10.248], [3.083, 0.906, 9.318], [9.21, 0.554, 8.145], [8.287, 7.394, 8.388], [2.136, 6.33, 13.237], [6.299, 2.237, 5.755], [8.869, 8.301, 5.368], [1.987, 8.209, 10.888], [10.222, 1.77, 7.676], [8.628, 6.511, 12.182], [6.418, 9.898, 10.386], [7.301, 6.46, 13.17], [7.6, 8.695, 7.655], [8.891, 0.164, 9.667], [2.43, 9.941, 7.28], [10.115, 6.393, 11.522], [0.412, 4.081, 19.032], [6.535, 8.422, 20.698], [9.589, 2.96, 20.819], [6.368, 9.474, 24.407], [4.161, 4.916, 19.04], [9.894, 10.806, 20.839], [2.87, 9.476, 24.409], [7.972, 2.253, 16.255], [8.128, 4.688, 17.678], [9.829, 8.296, 17.564], [1.307, 7.777, 17.835], [4.615, 7.071, 22.405], [2.598, 0.733, 20.822], [5.368, 3.077, 19.162], [4.613, 3.073, 23.981], [9.867, 7.035, 24.366], [1.117, 9.795, 22.596], [2.867, 4.221, 24.419], [3.874, 9.653, 15.546], [6.364, 1.78, 24.352], [2.58, 5.282, 17.886], [2.867, 0.41, 22.876], [1.109, 1.825, 22.396], [6.369, 0.411, 22.879], [4.613, 1.82, 22.395], [6.365, 0.896, 20.775], [9.868, 0.415, 22.882], [9.868, 9.478, 24.414], [4.427, 7.486, 16.243], [4.618, 9.793, 22.59], [8.117, 1.824, 22.4], [4.619, 8.327, 23.986], [9.346, 1.136, 15.615], [8.254, 1.404, 20.449], [1.114, 3.073, 23.986], [1.102, 2.556, 20.417], [6.362, 4.222, 24.409], [1.434, 6.35, 16.349], [8.098, 7.364, 20.289], [1.112, 9.922, 20.065], [8.12, 8.327, 23.986], [1.206, 4.493, 15.754], [6.365, 5.661, 22.885], [2.866, 5.662, 22.891], [4.589, 8.317, 20.318], [9.79, 5.928, 20.681], [1.118, 8.329, 23.991], [9.865, 1.782, 24.356], [3.042, 5.594, 20.761], [4.553, 10.064, 19.391], [10.136, 8.497, 19.675], [9.867, 5.665, 22.892], [8.12, 7.073, 22.404], [8.918, 4.398, 19.521], [7.274, 5.567, 20.242], [7.955, 2.568, 18.967], [8.118, 4.547, 22.599], [8.121, 9.796, 22.594], [0.906, 1.2, 18.959], [2.867, 7.034, 24.362], [9.542, 9.983, 16.656], [2.863, 1.78, 24.347], [1.116, 4.548, 22.604], [6.37, 7.031, 24.356], [4.434, 1.443, 19.956], [2.465, 8.509, 20.387], [4.612, 4.544, 22.594], [8.115, 3.075, 23.986], [9.864, 4.224, 24.418], [6.687, 3.18, 17.5], [0.265, 3.156, 12.353], [1.113, 7.076, 22.408], [2.896, 3.12, 19.738], [1.837, 3.219, 14.204], [7.101, 8.817, 14.526], [1.73, 1.882, 11.321], [6.964, 8.123, 13.426], [4.143, 8.575, 15.898], [2.89, 4.942, 13.412], [1.337, 6.579, 19.869], [0.571, 2.593, 11.314], [7.384, 10.095, 14.34], [6.97, 6.298, 16.722], [1.63, 3.0, 17.44], [10.01, 6.822, 16.277], [8.104, 7.549, 18.264], [9.172, 1.175, 13.594], [5.459, 4.786, 17.275], [6.967, 8.412, 15.678], [0.57, 1.969, 15.719], [4.751, 6.846, 19.068], [3.534, 1.6, 17.714], [3.363, 2.465, 15.686], [4.119, 1.953, 16.617]]}, "run_times": ["melt and quench of 2 cells with the learned potential PET-MAD, 64 runs (166 atoms): 3,452 to 7,091 s each on 4 vCPUs (AMD EPYC).", "r²SCAN relaxation in VASP, 126 runs (166 atoms): 1,033 to 8,499 s each on 16 vCPUs (AMD EPYC, Intel Xeon).", "HSE06 single point in VASP, 4 runs (166 atoms): 1,476 to 3,916 s each on 16 vCPUs (AMD EPYC)."]}